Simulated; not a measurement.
{"formula": "Cs2SeBr4Cl2", "space_group": "I4/mmm", "property": "relaxed structure and formation energy", "method": {"name": "r²SCAN+rVV10", "program": "dft"}, "notes": ["A learned potential took the relaxation's first steps, and DFT finished it. No distortion of lower symmetry was looked for, except any that an order of spins or orbitals brings, so the crystal may be unstable against one.", "The hull is built from a list of measured and predicted phases of these elements, in the same method. Most of those were relaxed by a learned potential and then loosely by DFT, which in a few left the potential's cell as it was.", "The formation energy is relative to bcc Cs, trigonal Se, solid Br₂ and Cl₂ molecules.", "Our list of phases has no other structure of this formula, so none was compared.", "The gap of a halide in r²SCAN+rVV10 is typically 25 to 35% too narrow, by our tests."], "values": {"formation_energy_eV_per_atom": -1.22, "energy_above_hull_meV_per_atom": 4, "cohesive_energy_eV_per_atom": 2.64, "band_gap_eV": 1.99, "gap_is_direct": false, "least_direct_gap_eV": 2.35, "density_g_per_cm3": 4.17, "volume_Å3_per_atom": 32.51, "magnetic_order": "none", "dimensions_of_bonding": 3, "is_polar": false, "nearest_neighbours_Å": {"Se–Cl": 2.43, "Se–Br": 2.59, "Cs–Cl": 3.71}, "neighbours": {"Cs": "4 Cl at 3.71 Å and 8 Br at 3.74 Å [CsCl₄Br₈ cuboctahedron]", "Se": "2 Cl at 2.43 Å and 4 Br at 2.59 Å [SeCl₂Br₄ octahedron]", "Br": "1 Se at 2.59 Å and 4 Cs at 3.74 Å", "Cl": "1 Se at 2.43 Å and 4 Cs at 3.71 Å"}, "lowest_mixture_of_other_formulas": [{"formula": "Cs2SeBr6", "space_group": "Fm-3m", "share_of_atoms": 0.667, "formation_energy_eV_per_atom": -1.111, "structure_is_by_analogy": true}, {"formula": "Cs2SeCl6", "space_group": "Fm-3m", "share_of_atoms": 0.333, "formation_energy_eV_per_atom": -1.451, "structure_is_from": "the Materials Project"}], "energy_above_that_mixture_meV_per_atom": 4}, "structure": {"cell": {"a": 7.415, "c": 10.645}, "sites": [["Cs", "4d", 0, 0.5, 0.25], ["Se", "2a", 0, 0, 0], ["Br", "8h", 0.2467, 0.2467, 0], ["Cl", "4e", 0, 0, 0.2281]], "relaxed_in": "r²SCAN+rVV10", "before_relaxation": {"source": "a calculated one from the Alexandria database", "space_group": "I4/mmm", "cell": {"a": 7.709, "c": 11.157}, "sites": [["Cs", "4d", 0, 0.5, 0.25], ["Se", "2a", 0, 0, 0], ["Br", "8h", 0.2395, 0.2395, 0], ["Cl", "4e", 0, 0, 0.2188]]}}, "notes_on_the_results": {"notes": ["The relaxed crystal is itself among the listed phases, one from Alexandria.", "No moments survive from a start with parallel spins.", "The band gap is indirect, from Γ to the zone-boundary point k = (0.5, 0, 0.5). The least direct gap lies at the zone-boundary point k = (0.5, 0, 0.5). Here k is in the reciprocal axes of the conventional cell."], "on_the_method": {"known_error": "On compounds with a large volume per atom in our tests, it missed measured formation enthalpies by 0.06 eV per atom and volumes by 1.7% on average. Its competing phases and elements may have used any of our builds. Put on one zero, their energies agreed within 0.13 meV per atom in nine of ten, but about one magnetic run in fifty ended in another state."}}, "run_times": {"relaxation_and_ground_state": ["The learned potential PET-MAD, first guess at the structure, which DFT may not use (9 atoms): 18 s on 4 vCPUs (AMD EPYC).", "r²SCAN+rVV10 single point, 2 runs (9 atoms): 6 s (3×3×3 k-mesh, spin-polarised) and 9 s (5×5×5 k-mesh) on 4 vCPUs.", "r²SCAN+rVV10 relaxation (9 atoms, 3×3×3 k-mesh, 6 steps): 9 s on 4 vCPUs (AMD EPYC).", "r²SCAN+rVV10 single point with band energies, 2 runs (9 atoms, 3×3×3 k-mesh): 11 s (bands at 43 k-points) and 15 s (bands at 27 k-points) on 4 vCPUs.", "Together these used 4.5 vCPU-minutes."]}}